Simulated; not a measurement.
{"title": "Selective deposition: Ru(tmm)(CO)₃ [tricarbonyl(trimethylenemethane)ruthenium] on a layer of the inhibitor SiMe₂(NMe₂)₂ [bis(dimethylamino)dimethylsilane] on a disordered RuO₂ layer on Ru(0001), with 3.8 OH per nm² (a model of ruthenium's native oxide)", "layer": {"each_molecule_binds_by": "SiMe₂(NMe₂)₂ + H* → SiC₄H₁₂N* + C₂H₇N", "molecules_in_the_full_cell": 3, "molecules_per_nm2": 1.9, "note": "The layer is taken as given here, whether or not it would form and last at a process's temperature."}, "notation": "A star marks what is bound to the surface, and an inhibitor's group is written as its formula in square brackets.", "series": [{"series": "Selective deposition: Ru(tmm)(CO)₃ [tricarbonyl(trimethylenemethane)ruthenium] on a layer of SiMe₂(NMe₂)₂ [bis(dimethylamino)dimethylsilane] on each surface", "what_changes": "the surface"}, {"series": "Selective deposition: each precursor on a layer of SiMe₂(NMe₂)₂ [bis(dimethylamino)dimethylsilane] on a disordered RuO₂ layer on Ru(0001), with 3.8 OH per nm² (a model of ruthenium's native oxide)", "what_changes": "the precursor"}, {"series": "Selective deposition: Ru(tmm)(CO)₃ [tricarbonyl(trimethylenemethane)ruthenium] on a layer of each inhibitor on a disordered RuO₂ layer on Ru(0001), with 3.8 OH per nm² (a model of ruthenium's native oxide)", "what_changes": "the inhibitor"}], "method": {"slab": "The slab has 3 atomic layers of the metal, of which the lowest is held at the bulk's places, under 16 formula units of RuO₂ that a learned potential cooled from 1400 K. r²SCAN+rVV10 chose the places of three split water molecules, and then relaxed shaken forms and the potential's annealed ones, until 60 further shakes gained under 0.02 eV. Learned potentials proposed the layer's packing. For this record DFT relaxed all but the 25 held atoms of the slab's 183 (Ru₉₁Si₃C₁₂H₃₉N₃O₃₅), in a periodic cell of 13.49 by 13.49 Å at 120° (1.57 nm²) that is 30 Å high. Those atoms and that height are the full layer's.", "dft": "Plane-wave PAW DFT, with a cutoff of 540 eV (around which the plane waves fade out), the single k-point (0.25, 0.25), Gaussian smearing of 0.2 eV and a dipole correction. Each gas is one molecule in a box, at the same cutoff. Structures were converged on r²SCAN+rVV10's own forces, to 0.05 eV/Å, or at worst 0.1, unless a doubt says otherwise, by our optimiser, in which a learned potential only chooses the next point. Each energy is then a single point with a search for lower electronic states, magnetic ones included. The values in optB88-vdW and rev-vdW-DF2 are such single points on r²SCAN+rVV10's structures, and not those methods' own minima or saddles.", "search": "The structures were proposed by the potential PET-MAD (PET-MAD-S 1.6, learned from r²SCAN without spin), with D3(BJ) added. For binding, the whole precursor was dropped on the layer from up to 30 starts, and the lowest were briefly annealed with the layer. A reaction's own start counts as bound too, unless the potential's way in to it has a hump that would hinder it. A lower start behind such a hump is noted, or listed as a reaction if it binds by over 1.8 eV. Each search's energies count from the lowest, in DFT, of a few forms of the layer alone, among them any lower one that it had itself made. These reactions were searched, unless a note says otherwise: the sort that is fastest on the clean face and up to two others, at the roomiest places that the layer leaves, and the likeliest of a few sorts of attack on the inhibitor. For each, the precursor was lowered into the layer from up to 30 starts, held with its bonds half made, and annealed. The lowest structures were climbed to saddles, or scanned along those bonds. Where the top was low, the precursor was also drawn back out by stages, to look for a higher point on its way in. DFT then converged the best path's top and its products, but didn't follow the path between them. A saddle has a negative curvature in DFT along the reacting bonds, and may have soft unstable motions besides. Where none was reached, the top is a structure that springs held, without the springs' energy, which can lie above or below the true saddle. Where the way in has a top too, the values are for the one whose free energy at 500 K is estimated to be higher, and each rate takes whichever is higher by its own method and temperature. A second learned potential also annealed some of the best structures, and its structure is used where DFT found that clearly lower. A lower pose or path, or another reaction altogether, may exist.", "states": "All of these are r²SCAN+rVV10's, unless a key names another method. An atom's number is its place in the cell, and a bonded neighbour is any atom within about 1.3 times the sum of the covalent radii, which at a saddle can be a mere contact. Energies count from the surface before the step, with any arriving gas far away. Atoms' moments are Hirshfeld's. The dipole is the whole cell's, and is positive where its positive end is on top. The room above a site is the mean distance to the inhibitors' nearest heavy atom from points 1.5, 3 and 4.5 Å above it, each counted up to 6 Å. Positions are those of the precursor and the atoms that hold it, with the vacuum along +z.", "rates": "Rates are by transition-state theory, from each named method's energies on r²SCAN+rVV10's structures, with a value for each temperature. The spread is the range of the methods' logarithms. rev-vdW-DF2 and optB88-vdW are close kin, so their agreement shows little. Gases are ideal, with their translation, rigid rotation, symmetry number and spin. Estimated vibrations come from a rule of ours, which turns a gas's rigid motions into soft vibrations and is fitted to calculated ones, so their prefactors are only typical ones. On 919 calculated states, most of them outside that fit, it misses the free energy's thermal part by 12% on average (about 13-fold in a rate at 280 °C), and by far more with bulky ligands, so it's shifted to match a like calculated state where there is one. For a bulky precursor that is bonded or reacting on an insulator's layer, that shift instead comes from fits of ours to how tightly its structure is held, made on about 4,000 calculated states. With each face left out in turn, they miss those states' thermal part by 5% on average (about threefold in a rate at 250 °C). They're less sure in the most crowded states, and at a top that is no saddle. On a conductor's layer the same fits are used, and are less sure, since they were made on insulators. They're corrected there by half of their mean miss on the clean face, for that precursor or else for others. Every site is taken to cover 0.2 nm², to match the calculated one, to ignore its neighbours and to trap each molecule that strikes it while it's empty. Desorption follows from that by detailed balance. “At once” marks a constant over kT/h, about 10¹³ s⁻¹, where this theory fails and no spread is given. A reaction's rate is how fast an unreacted site is converted for good, if that were its only reaction. A product can fall back until its by-product leaves, or until a further step uses it up, which is assumed to take a second. Only the time that a site spends unreacted is counted, so a rate can exceed that step's. The rate includes the wait for a molecule, so it can't exceed the collisions, and methods that all reach that limit may still differ on the barrier. Tunnelling, other conformers and a weakly bound molecule's free gliding are left out, so the spread isn't the whole error. These are single steps on an ideal face, and not rates of growth."}, "known_errors": ["A second check judged r²SCAN+rVV10's mean errors by pass marks that we fixed beforehand. Its measurements are mostly of small molecules, and its desorptions mostly of weakly bound ones, near 200 K. The 55 free-energy barriers to desorption from metals were 22% off, mostly too high, which passes, but is no better than guessing one value for all (rev-vdW-DF2 was 30% off, mostly too low, and misses). Without Au and Ag r²SCAN+rVV10's error is 32%, which would miss. The 31 on bare oxides and graphite were 18% off, which passes (rev-vdW-DF2 was 29% off, and misses). The 20 prefactors of desorption were 1.5 decades off, mostly too high, which only just passes, but is no better than guessing one value for all. The 16 free-energy barriers to a first reaction on metals were 26% off, mostly too low, which misses (rev-vdW-DF2 was 26% off, mostly too low, and misses). The 14 free-energy barriers to a layer's decomposition on metals were 51% off, mostly too high, which misses, and is no better than guessing one value for all (rev-vdW-DF2 was 50% off, and misses). The worst was four times too high, in a perfect layer that left its fragments no free site, and 3 more layers gave no value. The 10 chances that a precursor reacts at a collision were 4.2 decades off, too high in 8, which misses, and is no better than guessing one value for all (rev-vdW-DF2 was 4.0 decades off, too high in 8, and misses). About half of those references are our estimates from the dose that saturates a face, whereas the calculation is for its best site. The 12 chances that H₂ or CH₄ reacts at a collision with a metal were 1.6 decades off, too high in 12, which passes (rev-vdW-DF2 was 1.0 decades off, too high in 10, and passes). The 43 full layers' densities were 27% off, which misses. On metals the outcome was right for 42 of 43 molecules that react on heating, and 18 of 27 that leave whole, which misses. Another 5 of its slowest cases hadn't ended. No rate was checked for a precursor of Mo, Ru or Hf, on a native oxide, or for any precursor on a layer.", "The layer is one packing in a small periodic cell, on an ideal slab, and a missing molecule repeats in every cell. A real layer has a range of gaps, and boundaries and dirt, and can spread aside to make room. A co-reactant can also change it, as by hydrolysing a silane's remaining ligands. So these numbers don't say whether a real film grows. No barrier in a layer has been checked against a measurement.", "Forty cases on layers were searched again, from another seed and with twice the effort. In r²SCAN+rVV10, 76 bound states moved by 0.06 eV on average (5% of the binding), and three were lower by 0.2 to 0.9 eV. 126 reactions' tops moved by 0.15 eV (13% of their mean distance from the gas's level): 12 were lower by 0.2 to 1.3 eV, and 14 higher by 0.2 to 1.0. Both searches share their potentials and their rules for sites, and can miss the same path.", "Outside the rates, energies are electronic ones, extrapolated to no smearing, with no zero-point, thermal or entropy terms and no spin–orbit coupling. They hold for this slab and coverage, and the slab's size wasn't varied for this case.", "These are calculated steps on ideal slabs, and no forecast of whether or where a film grows, even where the methods agree. A rule that we built on such steps called 22 of 50 published cases of selective deposition rightly (44%), where always saying “no selectivity” gets 25."], "notes_on_the_results": {"doubts": ["This is one patch of 1.6 nm², whose sites differ from each other and from other patches', and it has many forms of much the same energy. Its thickness and oxygen content were set, and not calculated. In r²SCAN+rVV10 some of its Ru have weak moments, which weren't checked against a measurement."]}, "run_times": ["annealing of the layer with the learned potential PET-MAD and D3(BJ), 2 runs (166 to 183 atoms): 434 to 460 s each on 16 vCPUs (Intel Xeon).", "search for the precursor's poses on the layer with the learned potential PET-MAD and D3(BJ), 2 runs (183 to 200 atoms): 843 to 984 s each on 16 vCPUs (Intel Xeon).", "search for the precursor's reaction in the layer with the learned potential PET-MAD and D3(BJ), 6 runs (183 to 200 atoms): 2,819 to 3,522 s each on 16 vCPUs (Intel Xeon).", "r²SCAN+rVV10 relaxation of a molecule in the DFT code, with the learned potential PET-MAD choosing the steps, 2 runs (2 to 17 atoms): 14 to 42 s each on 8 vCPUs (AMD EPYC).", "r²SCAN+rVV10 single point of a molecule in the DFT code, with a search for lower electronic states, 2 runs (2 to 17 atoms): 18 to 45 s each on 8 vCPUs (AMD EPYC).", "a run of the DFT code that needed more memory, 26 runs (181 to 200 atoms): 1,159 to 7,817 s each on 16 vCPUs (AMD EPYC, Intel Xeon).", "r²SCAN+rVV10 relaxation, with the learned potential PET-MAD choosing the steps, 16 runs (181 to 200 atoms): 702 to 3,382 s each on 32 vCPUs (AMD EPYC, Intel Xeon).", "anneals by molecular dynamics, and relaxations with a learned potential, and not DFT, 10 runs (183 to 200 atoms): 100 to 228 s each on one shared H100.", "r²SCAN+rVV10 relaxation, with the learned potential PET-MAD choosing the steps, 4 runs (166 to 183 atoms): 1,134 to 2,811 s each on 16 vCPUs (Intel Xeon).", "r²SCAN+rVV10 single point, with a search for lower electronic states, 20 runs (166 to 200 atoms): 750 to 6,743 s each on 16 vCPUs (AMD EPYC, Intel Xeon).", "r²SCAN+rVV10 search for a saddle in the DFT code, with the learned potential PET-MAD choosing the steps, 8 runs (183 to 200 atoms): 2,693 to 10,656 s each on 32 vCPUs (AMD EPYC, Intel Xeon).", "r²SCAN+rVV10 held relaxation, with the learned potential PET-MAD choosing the steps, 2 runs (200 atoms): 1,566 to 3,267 s each on 32 vCPUs (Intel Xeon).", "rev-vdW-DF2 single point, with a search for lower electronic states, 20 runs (166 to 200 atoms): 783 to 4,103 s each on 16 vCPUs (AMD EPYC, Intel Xeon).", "optB88-vdW single point, with a search for lower electronic states, 20 runs (166 to 200 atoms): 654 to 5,402 s each on 16 vCPUs (AMD EPYC, Intel Xeon).", "rev-vdW-DF2 single point of a molecule in the DFT code, with a search for lower electronic states, 2 runs (2 to 17 atoms): 12 to 36 s each on 8 vCPUs (AMD EPYC).", "optB88-vdW single point of a molecule in the DFT code, with a search for lower electronic states, 2 runs (2 to 17 atoms): 10 to 38 s each on 8 vCPUs (AMD EPYC)."]}